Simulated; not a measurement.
{"formula": "K3NaZr2O6", "space_group": "C2/m", "property": "effective masses", "method": {"name": "r²SCAN without spin–orbit coupling or phonons, as the bare bands' conductivity masses, averaged over each edge's carriers at 300 K", "program": "The DFT code and BoltzTraP2 26.3.1", "known_error": "We have no test on bands as narrow as its holes', whose masses depend strongly on the functional, and whose real carriers often hop as small polarons, while in our tests the electrons' masses of 12 semiconductors were 8% off HSE06's."}, "notes": ["A carrier's mass is the harmonic mean over directions.", "The distance to the next band is the least at one k-point, among the states within 0.1 eV of the edge.", "Coordinates of k are in the reciprocal axes of the conventional cell.", "The remaining notes are on the crystal's structure and ground state.", "The gap in r²SCAN is typically 20 to 30% too narrow, by our tests."], "structure": {"cell": {"a": 5.728, "b": 9.922, "c": 6.437, "beta": 107.2}, "sites": [["K", "2a", 0, 0, 0], ["K", "4g", 0, 0.3438, 0], ["Na", "2d", 0, 0.5, 0.5], ["Zr", "4h", 0, 0.1671, 0.5], ["O", "4i", 0.1884, 0, 0.6836], ["O", "8j", 0.2495, 0.1879, 0.3126]], "relaxed_in": "r²SCAN", "starting_structure": "a calculated one from the Open Quantum Materials Database"}, "values": {"electron_mass_mₑ": 1.2, "electron_masses_by_direction_mₑ": {"at 3° from the normal to the bc plane": 1.1, "along b": 1.1, "at 3° from c": 1.3}, "electron_density_of_states_mass_mₑ": 2.4, "effective_density_of_conduction_states_at_300_K_per_cm3": 9.1e+19, "conduction_bottom_at": "zone-boundary point k = (0.5, 0.5, −0.5)", "distance_to_the_next_conduction_band_eV": 0.35, "hole_mass_mₑ": 4.0, "hole_masses_by_direction_mₑ": {"at 17° from [10−1]": 2.3, "along b": 5.2, "at 10° from [101]": 7.8}, "hole_density_of_states_mass_mₑ": 9.5, "effective_density_of_valence_states_at_300_K_per_cm3": 7.3e+20, "valence_top_at": "zone-boundary point k = (0, 1, 0)", "distance_to_the_next_valence_band_eV": 0.01}, "ground_state": {"method": "r²SCAN", "program": "dft", "energy_above_hull_meV_per_atom": 0, "magnetic_order": "none"}, "notes_on_the_results": {"notes": ["The conduction band comes within 0.02 eV of its bottom at the zone-boundary point k = (0, 1, 0) too."]}, "run_times": {"this_property": ["r²SCAN single point with band energies (12 atoms, 4×4×4 k-mesh, bands at 88 k-points): 13 s on 4 vCPUs (Intel Xeon).", "r²SCAN single point with band energies, 4 runs (12 atoms, 4×4×4 k-mesh): from 9 s (bands at 287 k-points) to 12 s (bands at 320 k-points) on 16 vCPUs, summing to 41 s.", "BoltzTraP2, band interpolation and Boltzmann transport (12 atoms, 8 bands, 598 irreducible k-points): 10 s on 4 vCPUs (Intel Xeon).", "Together these used 12 vCPU-minutes."]}}